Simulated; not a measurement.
{"formula": "KCrO2", "space_group": "R-3m", "property": "infrared spectrum", "method": {"name": "r²SCAN+U (U = 1 eV on Cr), from the harmonic vibrations at Γ and the Born charges, with those charges from Berry phases, and with the electronic permittivity in HSE06", "program": "dft", "known_error": "In our tests of r²SCAN on 200 measured infrared and Raman lines of 41 crystals, half of the frequencies were within 1.6% and nine in ten within 7%, soft ones worst, but no intensity was compared with a measurement; none of those tests was on a magnet."}, "notes": ["By symmetry, the optical modes are A1g + Eg, seen in Raman spectra alone; and 2A2u + 2Eu, seen in infrared spectra alone.", "Only a few kinds of bond are examined in naming a mode's motion, so it may also stretch others.", "The magnetic order has less symmetry than the atoms, and the modes are averaged over its domains, so any splitting that it causes is left out.", "The lines are at their harmonic, transverse frequencies. Stability away from Γ wasn't calculated. Intensities are areas, averaged over directions and for a mole of the formula as it's written. A relative one has the largest as 100, and is null where symmetry forbids the line. Brackets give the direction of the field that is absorbed. Only the main shares of the kinetic energy are given.", "The remaining notes are on the crystal's structure and ground state.", "In our tests on oxides, the gap in r²SCAN with a U missed measured ones by 0.5 eV on average, and was about as often too wide as too narrow.", "r²SCAN+U can choose the wrong magnetic order, or give one to a crystal that really has none."], "caution": "Some of these results are doubtful; see the notes after them.", "structure": {"cell": {"a": 3.055, "c": 17.85}, "sites": [["K", "3a", 0, 0, 0], ["Cr", "3b", 0, 0, 0.5], ["O", "6c", 0, 0, 0.2236]], "relaxed_in": "r²SCAN+U (U = 1 eV on Cr)", "starting_structure": "a measured one from the Crystallography Open Database"}, "values": {"infrared_active_lines": 4, "strongest_line_cm-1": 427, "its_intensity_km_per_mol": 1867, "total_intensity_km_per_mol": 2320, "highest_polar_longitudinal_frequency_cm-1": 646, "lines": [{"frequency_cm-1": 140, "symmetry": "Eu (⊥ c)", "relative_intensity": 1, "raman_active": false, "kinetic_energy": "K 68%, Cr 25%"}, {"frequency_cm-1": 253, "symmetry": "A2u (∥ c)", "relative_intensity": 8, "raman_active": false, "kinetic_energy": "K 68%, Cr 17%, O 15%"}, {"frequency_cm-1": 427, "symmetry": "Eu (⊥ c)", "relative_intensity": 100, "raman_active": false, "kinetic_energy": "O 67%, Cr 33%", "motion": "stretches Cr–O"}, {"frequency_cm-1": 440, "symmetry": "Eg", "relative_intensity": null, "raman_active": true, "kinetic_energy": "O 100%", "motion": "stretches Cr–O"}, {"frequency_cm-1": 531, "symmetry": "A2u (∥ c)", "relative_intensity": 15, "raman_active": false, "kinetic_energy": "O 59%, Cr 41%", "motion": "stretches Cr–O"}, {"frequency_cm-1": 558, "symmetry": "A1g", "relative_intensity": null, "raman_active": true, "kinetic_energy": "O 100%"}]}, "ground_state": {"method": "r²SCAN+U", "program": "dft", "energy_above_hull_meV_per_atom": 0, "magnetic_order": "antiferromagnetic"}, "notes_on_the_results": {"notes": ["Those differ slightly, which adds to the error of any difference between the runs, and can by itself fail a check.", "The field's k-mesh was a little too coarse. So HSE06's response is corrected by half of the change that PBEsol+U shows from that mesh to a converged one, since HSE06's electronic permittivity changed by about that share in our tests. Uncorrected, the mean electronic permittivity is 3.86. In our tests HSE06's electronic permittivity was 5% below the measured one in MnO, and 7 to 25% below PBEsol+U's in four oxides.", "The Born charges, as means over directions and each element's atoms, are 1.30 for K, 2.89 for Cr and −2.09 for O. A line's dipole needn't follow from the mean Born charges, since their principal values run from 1.03 to 1.83 for K, from 1.38 to 3.65 for Cr and from −2.34 to −1.60 for O.", "The remaining notes are on the crystal's structure and ground state.", "The lowest calculated mixture of competing phases rests on the fitted energy of Cr, with which that metal's compounds are usually off by 0.1 eV for each of its atoms, and seldom by over 0.3. Alloys and other metal-rich compounds of Cr are left out in r²SCAN+U, and one of them might lower the mixture."]}, "run_times": {"this_property": ["r²SCAN+U finite-difference Γ-point phonons with their ground state (16 atoms, 60 k-points, spin-polarised): 94 s on 16 vCPUs (AMD EPYC).", "r²SCAN+U single point with Berry-phase polarisation, 17 runs (16 atoms, 192 k-points, spin-polarised): 8 to 42 s each on 16 vCPUs, summing to 7.5 min.", "HSE06 single point (16 atoms, 15 k-points, spin-polarised): 12 s on 16 vCPUs (AMD EPYC).", "HSE06 DFPT permittivity and Born charges with their ground state (16 atoms, 15 k-points, spin-polarised): 9.9 min on 16 vCPUs (Intel Xeon).", "PBEsol+U single point (16 atoms, 60 k-points, spin-polarised): 8 s on 4 vCPUs (AMD EPYC).", "PBEsol+U single point (16 atoms, 225 k-points, spin-polarised): 6 s on 16 vCPUs (AMD EPYC).", "PBEsol+U single point with band energies, 3 runs (16 atoms, 225 k-points, spin-polarised): from 9 s (bands at 11 k-points) to 18 s (bands at 111 k-points) on 16 vCPUs (AMD EPYC), summing to 39 s.", "PBEsol+U DFPT permittivity and Born charges with their ground state (16 atoms, 15 k-points, spin-polarised): 36 s on 16 vCPUs (AMD EPYC).", "PBEsol+U DFPT permittivity and Born charges with their ground state (16 atoms, 80 k-points, further k-points of its own for the field's response, spin-polarised): 27 s on 16 vCPUs (AMD EPYC).", "Together these used 5.6 vCPU-hours."]}}